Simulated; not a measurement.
{"formula": "NbGa2Al", "space_group": "I-4m2", "property": "band gap", "method": {"name": "HSE06, without phonons or spin–orbit coupling", "program": "dft", "known_error": "In our tests HSE06 closed several narrow gaps, of up to 0.3 eV, and an optical one of 0.75 eV. A zero can also be false where the real crystal has a lower symmetry."}, "structure": {"cell": {"a": 3.796, "c": 8.698}, "sites": [["Nb", "2a", 0, 0, 0], ["Ga", "2b", 0, 0, 0.5], ["Ga", "2c", 0, 0.5, 0.25], ["Al", "2d", 0, 0.5, 0.75]], "relaxed_in": "r²SCAN", "starting_structure": "a calculated one from the Alexandria database"}, "values": {"band_gap_eV": 0.0}, "ground_state": {"method": "r²SCAN", "program": "dft", "energy_above_hull_meV_per_atom": 0, "band_gap_eV": 0.0, "magnetic_order": "none"}, "run_times": {"this_property": ["HSE06 single point with band energies (4 atoms, 243 k-points, bands at 6 k-points): 13 s on 16 vCPUs (AMD EPYC)."]}}